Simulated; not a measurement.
{"formula": "Ta2O5", "space_group": "C2/c", "property": "a dopant's or impurity's charge states, levels and formation energy", "of": {"defect": "interstitial H"}, "series": ["Guests between the atoms in Ta2O5 (C2/c)", "H between the atoms in different crystals"], "results": {"r²SCAN": {"method": {"name": "r²SCAN supercell at one k-point, searched from several starting structures in PBEsol, corrected for its size, and set against HSE06's band edges, with the energies of the states that are stable or nearly so from a larger supercell of 168 atoms", "program": "VASP 6.6.1 for the supercells and the alignment of the band edges, and our DFT code for the host's permittivities, gap in HSE06 and competing phases, with our own scripts for the search, the relaxations and the size correction", "known_error": "As it's run here, this method wasn't tested against measurement for this sort of defect. Formation energies were checked only for 8 interstitial 3d metals in Si, and were 0.43 eV (16%) from measured ones on average, and mostly too low.", "formation_energies": "They are VASP's, all lowered by 0.01 eV, which is our DFT code's difference from it on single points at a charge of +1, each with its own elements. That is because VASP's PAW files here are lighter."}, "values": {"host_band_gap_in_HSE06_eV": 4.74, "stable_charges": [1, 0, -1], "transition_levels": [{"charges": "+1/0", "rests_on": "the carrier's orbital in the distorted cell without it, which avoids self-interaction", "above_valence_band_eV": 4.2, "below_conduction_band_eV": 0.54, "kind": "electron localised at the defect"}, {"charges": "0/-1", "above_valence_band_eV": null, "below_conduction_band_eV": null}], "formation_energy_with_fermi_level_at_valence_band_top_eV": {"+1": -2.53, "0": 1.66, "-1": 6.12}, "formation_energy_with_fermi_level_in_mid_gap_eV": -0.16, "growth_for_these_energies": {"favours_the_defect": "most", "chemical_potentials_from_elements_at_0_K_eV": {"H": -0.71}, "in_equilibrium_with": ["H₂ gas at 1000 K and 1 bar"]}, "unpaired_electrons": {"+1": 0, "0": 1, "-1": 0}, "capture_of_a_carrier": {"charge_before": 0, "captures": "hole", "zero_phonon_line_eV": 4.2, "relaxation_energy_eV": 0.66, "mean_phonon_energy_meV": 90, "huang_rhys_factor": 7.4, "classical_barrier_to_nonradiative_capture_eV": 4.7, "emission_peak_if_radiative_eV": 3.53, "emission_width_at_300_K_eV": 0.59}}, "bader_charges": {"method": "Bader's partition of r²SCAN's density in our DFT code, on VASP's structures and spins, in units of e. They are usually much smaller than formal charges.", "by_the_cell's_charge": {"+1": {"guest": 0.64, "nearest_neighbours": [{"element": "O", "count": 1, "mean_charge": -1.27, "in_the_perfect_crystal": -1.16}]}, "−1": {"guest": -0.37, "nearest_neighbours": [{"element": "Ta", "count": 2, "mean_charge": 2.96, "in_the_perfect_crystal": 3.05}, {"element": "O", "count": 3, "mean_charge": -1.19, "in_the_perfect_crystal": -1.21}]}}}, "second_code": {"method": "Our DFT code repeated the stable states in r²SCAN as single points on VASP's structures and spins, with its own PAW files and its own energies of the elements. It then searched each for a lower electronic state, with the spin free and the atoms held. The structures, the band edges, any change in a larger supercell and any hydrogen-like estimate are taken from the first calculation, so those aren't checked. For a localised carrier only the closed shell at its structure was repeated, since its energy is taken from that.", "levels_above_valence_band": {"(+1/0)": {"VASP_eV": 4.2, "dft_eV": 4.21, "difference_as_percent_of_the_gap": 0.3}}, "formation_energy_from_the_elements_in_mid_gap": {"VASP_eV": -0.86, "dft_eV": -0.87, "difference_as_percent": -1.6}, "search_by_charge": {"+1": "It found no state more than 0.05 eV lower.", "−1": "It found no state more than 0.05 eV lower."}}}, "HSE06": {"method": {"name": "HSE06 supercell at one k-point, with the atoms relaxed from where r²SCAN left them after a search in PBEsol, and corrected for its size, with r²SCAN's changes of energy in a larger supercell of 168 atoms", "program": "Our DFT code, after the semilocal runs in VASP 6.6.1, with our own scripts for the search, the relaxations and the size correction", "known_error": "As it's run here, this method wasn't tested against measurement for this sort of defect."}, "values": {"host_band_gap_eV": 4.75, "stable_charges": [1, 0, -1], "transition_levels": [{"charges": "+1/0", "above_valence_band_eV": 4.43, "below_conduction_band_eV": 0.32}, {"charges": "0/-1", "above_valence_band_eV": 4.44, "below_conduction_band_eV": 0.31}], "capture_of_a_carrier": {"charge_before": 0, "captures": "hole", "zero_phonon_line_eV": 4.43, "relaxation_energy_eV": 0.73, "mean_phonon_energy_meV": 92, "huang_rhys_factor": 7.9, "classical_barrier_to_nonradiative_capture_eV": 4.7, "emission_peak_if_radiative_eV": 3.7, "emission_width_at_300_K_eV": 0.63}}}, "DD-RSH-CAM": {"method": {"name": "DD-RSH-CAM supercell at one k-point, with the atoms relaxed from where r²SCAN left them after a search in PBEsol, and corrected for its size, with r²SCAN's changes of energy in a larger supercell of 168 atoms", "program": "Our DFT code, after the semilocal runs in VASP 6.6.1, with our own scripts for the search, the relaxations and the size correction", "known_error": "As it's run here, this method wasn't tested against measurement for this sort of defect."}, "values": {"host_band_gap_eV": 5.64, "stable_charges": [1, 0, -1], "transition_levels": [{"charges": "+1/0", "above_valence_band_eV": 5.0, "below_conduction_band_eV": 0.64}, {"charges": "0/-1", "above_valence_band_eV": 5.23, "below_conduction_band_eV": 0.41}], "capture_of_a_carrier": {"charge_before": 0, "captures": "hole", "zero_phonon_line_eV": 5.0, "relaxation_energy_eV": 0.85, "mean_phonon_energy_meV": 93, "huang_rhys_factor": 9.2, "classical_barrier_to_nonradiative_capture_eV": 5.03, "emission_peak_if_radiative_eV": 4.15, "emission_width_at_300_K_eV": 0.68}}}}, "agreement": "The functionals r²SCAN, HSE06 and DD-RSH-CAM agree that this defect can turn positive (a donor level) or negative (an acceptor level), and that it is stable at a charge of +1, 0 and −1. A level counts here however deep it is, and needn't dope the crystal. Of the levels that can be compared, (+1/0) differs most: r²SCAN, HSE06 and DD-RSH-CAM put it 89%, 93% and 89% of the way up their gaps, and differ by 4% of the gap. Levels that aren't settled in r²SCAN are left out of this comparison, and may differ more. These results aren't independent: the hybrids start from r²SCAN's structures and spins, or from each other's, and try no other charge, and r²SCAN takes HSE06's band edges.", "formation_energy_from_the_elements_in_mid_gap": {"about": "The guest comes from its element at 0 K, and any atom that it replaces returns to its own, so no compound limits their chemical potentials. The Fermi level is in the middle of HSE06's gap, and each method has its own lowest charge there. The elements have r²SCAN's structures and magnetic orders in each method, but for weak moments and moves worth under 0.05 eV, and any change that r²SCAN found in a larger supercell is added in each. Unless it's noted otherwise, the r²SCAN and rev-vdW-DF2 values are VASP's, shifted by our DFT code's difference from it on single points in r²SCAN. The HSE06 value comes from the same code and supercells as its levels, with no dispersion forces. The rev-vdW-DF2 value comes from single points in VASP on r²SCAN's structures and spins, at each charge within 0.5 eV of the lowest in r²SCAN. HSE06's and rev-vdW-DF2's formation energies haven't been checked against measurements.", "r²SCAN": {"program": "VASP, shifted towards our DFT code", "charge": 1, "energy_eV": -0.87}, "HSE06": {"program": "our DFT code", "charge": 1, "energy_eV": -0.99, "by_charge_with_fermi_level_at_valence_band_top_eV": {"+1": -3.36, "0": 1.07, "−1": 5.51}}, "rev-vdW-DF2": {"program": "VASP, shifted towards our DFT code", "charge": 1, "energy_eV": -0.81}, "agreement": {"on_the_sign": "they agree", "spread_eV": 0.18, "spread_as_percent_of_the_mean_size": 20}}, "explaining_quantities": {"about": "These are for the first supercell, and the charges that came out stable, except those whose energy is only an estimate. Each functional relaxes from the last one's structure, and stops once it's predicted to gain under 8 meV more (16 in r²SCAN, after its first step), so distances may be a few hundredths of an Å off its own minimum, or still the last one's. One k-point can split bonds that should be equal, by as much as 6% for a soft centre in a narrow gap, and so a splitting of that size doesn't show a real distortion. A guest's move off its site may be false too. Orbitals are Kohn–Sham ones at the supercell's one k-point, which misses the band edges, and count from that functional's own valence-band top with no correction for the cell's charge, so they aren't transition levels. The nearest atoms needn't all be bonded.", "host_band_edges_on_r²SCAN's_structure_with_the_mean_potentials_aligned": {"r²SCAN": {"valence_band_top_eV": 0.0, "conduction_band_bottom_eV": 3.63}, "HSE06": {"valence_band_top_eV": -0.72, "conduction_band_bottom_eV": 4.02}}, "host_static_permittivity_in_r²SCAN_principal_values": [20.1, 29.1, 47.3], "r²SCAN": {"moments_and_shares": "within VASP's atomic spheres", "by_charge": {"+1": {"no_atom_moved_in_this_functional": true, "nearest_atoms_Å": {"O": [0.97, 2.11, 2.32], "Ta": [2.55]}, "largest_move_of_a_host_atom_Å": 0.19, "the_cell's_moment_μB": 0, "highest_filled_orbital": {"eV": -0.14, "percent_on_the_guest": 0}, "lowest_empty_orbital": {"eV": 3.69, "percent_on_the_guest": 0}}, "0": {"nearest_atoms_Å": {"O": [0.98, 2.09, 2.32], "Ta": [2.56]}, "largest_move_of_a_host_atom_Å": 0.21, "percent_of_the_trapped_carrier_on_the_guest": 1}, "-1": {"nearest_atoms_Å": {"Ta": [1.82, 1.85], "O": [1.92, 2.04, 2.05]}, "largest_move_of_a_host_atom_Å": 0.37, "the_cell's_moment_μB": 0, "highest_filled_orbital": {"eV": 0.79, "percent_on_the_guest": 16}, "lowest_empty_orbital": {"eV": 3.73, "percent_on_the_guest": 0}}}}, "HSE06": {"moments_and_shares": "Hirshfeld's and Voronoi's, in our DFT code", "by_charge": {"+1": {"nearest_atoms_Å": {"O": [0.98, 2.15, 2.36], "Ta": [2.55]}, "largest_move_of_a_host_atom_Å": 0.19, "the_cell's_moment_μB": 0, "highest_filled_orbital": {"eV": -0.14, "percent_on_the_guest": 0}, "lowest_empty_orbital": {"eV": 4.85, "percent_on_the_guest": 0}}, "0": {"nearest_atoms_Å": {"O": [0.98, 2.13, 2.35], "Ta": [2.57]}, "largest_move_of_a_host_atom_Å": 0.22, "the_cell's_moment_μB": 1, "moment_on_the_guest_μB": 0.01, "highest_filled_orbital": {"eV": 3.92, "percent_on_the_guest": 1}, "lowest_empty_orbital": {"eV": 4.87, "percent_on_the_guest": 0}}, "-1": {"nearest_atoms_Å": {"Ta": [1.85, 1.88], "O": [1.91, 2.05, 2.05, 2.29]}, "largest_move_of_a_host_atom_Å": 0.35, "the_cell's_moment_μB": 0, "highest_filled_orbital": {"eV": 1.14, "percent_on_the_guest": 28}, "lowest_empty_orbital": {"eV": 4.86, "percent_on_the_guest": 1}}}}, "DD-RSH-CAM": {"moments_and_shares": "Hirshfeld's and Voronoi's, in our DFT code", "by_charge": {"+1": {"nearest_atoms_Å": {"O": [0.96, 2.21, 2.43], "Ta": [2.52]}, "largest_move_of_a_host_atom_Å": 0.19, "the_cell's_moment_μB": 0, "highest_filled_orbital": {"eV": -0.16, "percent_on_the_guest": 0}, "lowest_empty_orbital": {"eV": 5.75, "percent_on_the_guest": 0}}, "0": {"nearest_atoms_Å": {"O": [0.96, 2.19, 2.37], "Ta": [2.56]}, "largest_move_of_a_host_atom_Å": 0.25, "the_cell's_moment_μB": 1, "moment_on_the_guest_μB": 0.01, "highest_filled_orbital": {"eV": 4.06, "percent_on_the_guest": 1}, "lowest_empty_orbital": {"eV": 5.76, "percent_on_the_guest": 0}}, "-1": {"nearest_atoms_Å": {"Ta": [1.84, 1.88], "O": [1.92, 2.05, 2.06, 2.29]}, "largest_move_of_a_host_atom_Å": 0.34, "the_cell's_moment_μB": 0, "highest_filled_orbital": {"eV": 1.21, "percent_on_the_guest": 31}, "lowest_empty_orbital": {"eV": 5.75, "percent_on_the_guest": 1}}}}}, "structure": {"host": {"relaxed_in": "r²SCAN", "relaxed_by": "our DFT code", "cell": {"a": 12.823, "b": 4.867, "c": 5.535, "beta": 103.8}, "sites": [["Ta", "8f", 0.1403, 0.2463, 0.2657], ["O", "4e", 0, 0.1033, 0.25], ["O", "8f", 0.1103, 0.4453, 0.9752], ["O", "8f", 0.2049, 0.0705, 0.6276]], "starting_structure": "a calculated one from the Open Quantum Materials Database"}, "defect_in_r²SCAN": {"supercell_vectors_Å": [[6.411, -7.301, 0.028], [-7.755, -2.434, 5.341], [-5.068, -7.301, -5.397]], "the_16_nearest_atoms_from_the_guest_by_charge_Å": {"+1": [["O", 0.6, 0.48, 0.6], ["O", -0.39, -2.01, -0.51], ["O", -1.48, 0.58, -1.69], ["Ta", 0.71, -0.44, 2.41], ["Ta", 1.42, 2.17, -0.44], ["O", -2.18, 1.13, 0.95], ["O", -1.06, -1.06, 2.17], ["O", 1.38, 1.12, -1.96], ["O", -0.39, 2.79, -0.5], ["O", 2.39, -1.23, -1.16], ["O", 1.71, -1.92, 1.54], ["Ta", -2.18, 2.11, -0.61], ["Ta", 1.38, -2.77, -0.43], ["O", 0.27, -1.08, -3.2], ["O", 3.18, 1.2, 0.17], ["O", -3.19, -1.22, 0.13]], "0": [["O", 0.61, 0.48, 0.58], ["O", -0.36, -1.99, -0.5], ["O", -1.46, 0.6, -1.71], ["Ta", 0.75, -0.44, 2.41], ["Ta", 1.43, 2.16, -0.43], ["O", -2.16, 1.16, 0.95], ["O", -1.08, -1.05, 2.17], ["O", 1.39, 1.14, -1.97], ["O", -0.37, 2.81, -0.51], ["O", 2.42, -1.21, -1.16], ["O", 1.76, -1.92, 1.54], ["Ta", -2.15, 2.12, -0.61], ["Ta", 1.41, -2.76, -0.42], ["O", 0.3, -1.07, -3.19], ["O", -3.17, -1.21, 0.13], ["O", 3.2, 1.21, 0.18]], "-1": [["Ta", -0.29, -0.71, -1.65], ["Ta", -0.88, 1.45, 0.75], ["O", 0.94, 1.05, 1.3], ["O", -0.28, -2.0, -0.3], ["O", -1.46, 0.83, -1.17], ["O", 1.53, -0.07, -1.71], ["O", -1.97, 0.03, 1.62], ["O", -0.25, 3.02, -0.26], ["Ta", 2.68, 1.65, 1.13], ["O", 1.93, -1.79, 2.2], ["O", 2.6, -2.3, -0.48], ["O", -0.95, -2.31, 2.46], ["O", -2.12, -1.63, -2.31], ["Ta", -0.93, -3.32, 0.92], ["O", -0.98, 2.51, 2.39], ["O", 3.65, 0.05, 0.35]]}}}, "notes": {"on all the methods": ["Charges from +1 to −1 were calculated, in a supercell of 70 atoms whose images lie 9.7 Å apart. There, at one mean-value k-point, away from Γ, VASP relaxed 50 defect structures with PBEsol, and then, with r²SCAN, the best at each charge that the defect held. A relaxation stops, often at its first step in the second functional, once it is predicted to gain under 4 meV more in the first or 8 meV in the second (16 after its first step), and that gain is counted. One that runs out of steps may have up to 50 meV left. The size correction (after Kumagai and Oba) uses a static permittivity of 20 to 47 by axis. Of the structures in PBEsol, 24 began from random places, at charges of +1 and −1, and ten of these came to no usable end. Where PBEsol left other forms near the best there, the lowest few were relaxed in r²SCAN too. Last, two in PBEsol began from the best structure of a nearby charge. That stage, with its finds carried to nearby charges, lowered the first supercell's own state by 0.06 eV at +1.", "Only its likeliest places and some random ones were calculated, so a lower one may have been missed.", "Only the nearest neighbours are listed, so longer bonds may be left out.", "Every value leaves out spin–orbit coupling, which in r²SCAN narrows the host's gap by 0.03 eV (1%).", "The host was relaxed with its symmetry kept. On a coarser k-mesh that both codes took, VASP's gap with the supercell's PAW files differs from our DFT code's in HSE06 by −0.093 eV (−2.0%), and in DD-RSH-CAM by −0.162 eV (−2.9%). The conduction-band bottom is set by our DFT code's gap, so depths below it from VASP's cells would change by as much against VASP's own.", "DD-RSH-CAM's share of exact exchange comes from the electronic permittivity in r²SCAN, and wasn't made self-consistent. Fitted to the screening in the random-phase approximation on r²SCAN's bands, its inverse range is 1.43 Å⁻¹.", "The search can still miss a lower structure. In 91 settled defects of a random sample, twelve further random starting structures at each charge that they held lowered the least energy at some Fermi level by over 0.1 eV in 11, in r²SCAN's first supercell. The median of those falls was 0.4 eV (17% of the gap), and the largest 1.9 eV. Counting unstable charges too, 27 of 424 states fell by over 0.1 eV. This record's values include no such further random structures.", "At a charge of +1, the stage with random starts replaced the search's earlier state, for a gain of under 0.5 eV. That earlier state didn't go on to any larger supercell or hybrid, where it could be the lower. ", "To scale any error here, 0.1 eV is 2.1% of this crystal's gap in HSE06. The tests and other runs of ours that the methods' notes cite mostly used earlier builds of the programs."], "on r²SCAN": ["Aligned by the mean electrostatic potential, HSE06's valence-band top lies 0.72 eV below r²SCAN's, and its conduction-band bottom 0.39 eV above r²SCAN's, whose gap is 3.63 eV with the supercell's settings. Unless it is said below, a deep level stays put while those edges move, so its depth changes by that edge's shift.", "With r²SCAN, VASP also relaxed the states that are stable or nearly so in a larger supercell, of 168 atoms whose images lie 12.8 Å apart, and corrected them likewise. That changed their energies by +0.02 eV at +1, −0.01 eV at 0 with the electron trapped and +0.02 eV at −1. The results include those changes, while the structures and the relaxation that follows a capture are the first cell's. Any other charge takes the change of the nearest one that was repeated without a trapped carrier. Counting from the valence-band top, the first cell alone gave (+1/0) at 4.23 eV; (0/−1) unsettled at 4.43 eV.", "At the level (+1/0) the electron is localised on a single Ta (one with 6 O neighbours). Its energy is taken from the orbital that it fills, in the distorted cell with that orbital empty, since r²SCAN would spread it out, and moves with the conduction-band bottom from r²SCAN to HSE06. The level (0/−1) isn't settled, since if the localised electron comes out too deep, it comes out too near the conduction band. The crossing (+1/−1) doesn't depend on that, and lies 4.33 eV above the valence-band top.", "At a charge of +1, it has 1 O at 0.97 Å. At a charge of −1, it has 2 Ta at 1.82 to 1.85 Å and 3 O at 1.92 to 2.05 Å. At a charge of 0 the defect has the localised electron. 60% of its orbital is on one Ta, with 10% on another Ta nearby. The first Ta's 6 bonds to O, of 1.89 to 2.09 Å, lengthen by between 0.01 and 0.08 Å.", "At a charge of 0 the defect can capture a hole from the valence-band top, which frees 4.20 eV. The atoms then move, by 1.3 amu^½ Å in mass-weighted distance, and give 0.66 eV to phonons, so the emission peaks at 3.53 eV. Of that relaxation, 0.29 eV is the correction for the cell's size, mostly for the ions' polarisation beyond it. The motion and its forces are only those within the cell. By the forces that set off that motion, the phonons' mean energy is 90 meV, and so the Huang–Rhys factor is 7.4. That makes the band 0.57 eV wide at half its height in the cold, and 0.59 eV at 300 K. The two states' parabolas cross 4.7 eV up, which is the classical barrier to capture without light. Any error in HSE06's gap passes into these energies. Stiff modes rule the phonons' mean energy, so the Huang–Rhys factor is a lower bound. The hole is taken from its band's edge, though by this method it first traps itself in this crystal, by 0.50 eV, which would lower the zero-phonon line by as much. In our tests of an earlier version of this method in GaN, emission peaks were 0.15 to 0.9 eV too low, or 4 to 26% of its gap.", "These numbers aren't settled, and are only for information. Counted from the valence-band top, the runs put the level (0/−1) at 4.46 eV.", "H₂ is taken as no richer than at 1000 K and 1 bar, and all else is at 0 K. With the Fermi level less than 2.53 eV above the valence-band top its energy is below zero, so it would form until it had pushed the Fermi level back.", "The charge 0 is stable by only 0.13 eV, which is within this method's error, so it may not be stable at all. In such a compound of Ta, HSE06's gap may be too wide as well as too narrow, and the levels' depths err with it. The edges' error also passes into the formation energies of charged states, and of those with a shallow or localised carrier.", "The chemical potentials rest on energies at 0 K in r²SCAN, by our DFT code, of the elements, the host and any competing phases, each relaxed within its symmetry and searched for lower magnetic states in small cells. Those phases were picked from lists of known and predicted crystals by earlier calculations and learned potentials' estimates, so one may have been missed. Unmeasured cells that seem to be only the host with a little of the guest weren't counted."], "on HSE06": ["Our DFT code then relaxed the perfect cell and three of the defect's structures in HSE06, on the same lattice. The perfect cell's atoms moved by up to 0.04 Å, which gained 0.10 eV, and the defect's structures were given the same moves beforehand. The valence-band top and the gap of 4.75 eV are HSE06's by our DFT code for the crystal's own cell, whose atoms were relaxed likewise, but on a k-mesh and with its symmetry kept. That widened the gap by 0.01 eV.", "At each structure's end our DFT code searched for a lower electronic state, with the net spin free. The atoms were held in that search, so it can miss a state that is lower only once they have moved. For the states that count it found none more than 0.03 eV lower.", "With r²SCAN, VASP also relaxed the states that are stable or nearly so in a larger supercell, of 168 atoms whose images lie 12.8 Å apart, and corrected them likewise. That changed their energies by +0.02 eV at +1, −0.01 eV at 0 and +0.02 eV at −1. HSE06 wasn't run in that cell, and its energies at those charges are given the same changes. Any other charge takes the change of the nearest one that was repeated without a trapped carrier. Where its own electron is spread and not trapped, that state takes the change of the one without it.", "As the Fermi level rises through the gap, the defect's charge goes from +1 to 0, then −1. (+1/0) lies 4.43 eV above the valence-band top and 0.32 eV below the conduction-band bottom. (0/−1) lies 4.44 eV above the valence-band top and 0.31 eV below the conduction-band bottom.", "Counting from the valence-band top, the study from r²SCAN's energies, in HSE06's gap of 4.74 eV on r²SCAN's structure, has (+1/0) at 4.20 eV; (0/−1) unsettled at 4.46 eV. That study's energy at a charge of 0 isn't plain r²SCAN's, whose self-interaction tends to spread a carrier. The trapped electron's energy is taken from its orbital, as calculated in the same structure without that carrier.", "At a charge of +1, it has 1 O at 0.98 Å. At a charge of 0, with one unpaired electron and 57% of the atoms' spin on one Ta, it has 1 O at 0.98 Å. At a charge of −1, it has 2 Ta at 1.85 to 1.88 Å and 3 O at 1.91 to 2.05 Å.", "The defect's own relaxation in HSE06 gained 0.02 eV at +1, 0.03 eV at 0 and 0.01 eV at −1. With self-interaction taken out, the study in r²SCAN traps an electron 0.54 eV from the conduction-band bottom, at a charge of 0. Methods can differ by half an eV or more on such a carrier, even on one structure.", "From H₂ gas at 1000 K and 1 bar, whatever else that would form, H⁺ costs −2.65 eV with the Fermi level at the valence-band top.", "At a charge of 0 the defect can capture a hole from the valence-band top, which frees 4.43 eV. The atoms then move, by 1.4 amu^½ Å in mass-weighted distance, and give 0.73 eV to phonons, so the emission peaks at 3.70 eV. Of that relaxation, 0.29 eV is the correction for the cell's size, mostly for the ions' polarisation beyond it. The motion and its forces are only those within the cell. By the forces that set off that motion, the phonons' mean energy is 92 meV, and so the Huang–Rhys factor is 7.9. That makes the band 0.61 eV wide at half its height in the cold, and 0.63 eV at 300 K. The two states' parabolas cross 4.7 eV up, which is the classical barrier to capture without light. Any error in HSE06's gap passes into these energies. Stiff modes rule the phonons' mean energy, so the Huang–Rhys factor is a lower bound. This hybrid's light, as it's calculated here, wasn't checked against measurement.", "The charge 0 is stable by only 0.01 eV, which is within this method's error, so it may not be stable at all. In such a compound of Ta, HSE06's gap may be too wide as well as too narrow, and the levels' depths err with it."], "on DD-RSH-CAM": ["Our DFT code then relaxed the perfect cell and three of the defect's structures in DD-RSH-CAM, on the same lattice. The perfect cell's atoms moved by up to 0.07 Å, which gained 0.39 eV, and the defect's structures were given the same moves beforehand. The valence-band top and the gap of 5.64 eV are DD-RSH-CAM's by our DFT code for the crystal's own cell, whose atoms were relaxed likewise, but on a k-mesh and with its symmetry kept. That widened the gap by 0.02 eV. DD-RSH-CAM's share of exact exchange falls from 100% at short range to 19% at long range, which is the inverse of the crystal's electronic permittivity, and is half way between at 0.3 Å. Where a band edge is made of d levels whose shell isn't full, DD-RSH-CAM's gap can be far too wide: by 1 to 3 eV in the monoxides from MnO to NiO (Liu et al., 2020, J. Phys.: Condens. Matter 32, 015502). In our tests it is 0.7 eV too wide in TiO₂, whose shell is empty, and in LiCoO₂, whose cobalt has no moment, it is 6.5 eV where HSE06 gives 4.2.", "At each structure's end our DFT code searched for a lower electronic state, with the net spin free. The atoms were held in that search, so it can miss a state that is lower only once they have moved. For the states that count it found none more than 0.03 eV lower.", "With r²SCAN, VASP also relaxed the states that are stable or nearly so in a larger supercell, of 168 atoms whose images lie 12.8 Å apart, and corrected them likewise. That changed their energies by +0.02 eV at +1, −0.01 eV at 0 and +0.02 eV at −1. DD-RSH-CAM wasn't run in that cell, and its energies at those charges are given the same changes. Any other charge takes the change of the nearest one that was repeated without a trapped carrier. Where its own electron is spread and not trapped, that state takes the change of the one without it.", "As the Fermi level rises through the gap, the defect's charge goes from +1 to 0, then −1. (+1/0) lies 5.00 eV above the valence-band top and 0.64 eV below the conduction-band bottom. (0/−1) lies 5.23 eV above the valence-band top and 0.41 eV below the conduction-band bottom.", "Counting from the valence-band top, the study from r²SCAN's energies, in HSE06's gap of 4.7 eV, has (+1/0) at 4.20 eV; (0/−1) unsettled at 4.46 eV. That puts (+1/0) 0.54 eV below HSE06's conduction-band bottom. That study's energy at a charge of 0 isn't plain r²SCAN's, whose self-interaction tends to spread a carrier. The trapped electron's energy is taken from its orbital, as calculated in the same structure without that carrier.", "At a charge of +1, it has 1 O at 0.96 Å. At a charge of 0, with one unpaired electron and 64% of the atoms' spin on one Ta, it has 1 O at 0.96 Å. At a charge of −1, it has 2 Ta at 1.84 to 1.88 Å and 3 O at 1.92 to 2.06 Å.", "The defect's own relaxation in DD-RSH-CAM gained 0.09 eV at +1, 0.11 eV at 0 and 0.02 eV at −1. With self-interaction taken out, the study in r²SCAN traps an electron 0.54 eV from the conduction-band bottom, at a charge of 0. Methods can differ by half an eV or more on such a carrier, even on one structure.", "From H₂ gas at 1000 K and 1 bar, whatever else that would form, H⁺ costs −3.39 eV with the Fermi level at the valence-band top.", "At a charge of 0 the defect can capture a hole from the valence-band top, which frees 5.00 eV. The atoms then move, by 1.6 amu^½ Å in mass-weighted distance, and give 0.85 eV to phonons, so the emission peaks at 4.15 eV. Of that relaxation, 0.30 eV is the correction for the cell's size, mostly for the ions' polarisation beyond it. The motion and its forces are only those within the cell. By the forces that set off that motion, the phonons' mean energy is 93 meV, and so the Huang–Rhys factor is 9.2. That makes the band 0.66 eV wide at half its height in the cold, and 0.68 eV at 300 K. The two states' parabolas cross 5.0 eV up, which is the classical barrier to capture without light. Any error in DD-RSH-CAM's gap passes into these energies. Stiff modes rule the phonons' mean energy, so the Huang–Rhys factor is a lower bound. This hybrid's light, as it's calculated here, wasn't checked against measurement.", "The charge 0 is stable by only 0.12 eV, which is within this method's error, so it may not be stable at all."]}, "run_times": ["HSE06 single point, with a search for lower states, in our DFT code, 2 runs (70 to 71 atoms): 505 to 1,244 s each on 8 vCPUs (Intel Xeon).", "HSE06 relaxation, with a search for lower states, in our DFT code, 4 runs (70 to 71 atoms): 757 to 4,549 s each on 8 vCPUs (AMD EPYC, Intel Xeon).", "HSE06 band edges of the host in our DFT code (14 atoms): 24 s on 16 vCPUs (AMD EPYC).", "HSE06 relaxation of the host's own cell in our DFT code (14 atoms): 191 s on 8 vCPUs (Intel Xeon).", "HSE06 band edges of the host in our DFT code (14 atoms): 157 s on 8 vCPUs (Intel Xeon).", "DD-RSH-CAM single point, with a search for lower states, in our DFT code, 2 runs (70 to 71 atoms): 794 to 1,752 s each on 8 vCPUs (Intel Xeon).", "DD-RSH-CAM relaxation, with a search for lower states, in our DFT code, 4 runs (70 to 71 atoms): 450 to 4,250 s each on 8 vCPUs (AMD EPYC, Intel Xeon).", "DD-RSH-CAM band edges of the host in our DFT code (14 atoms): 86 s on 16 vCPUs (AMD EPYC).", "DD-RSH-CAM relaxation of the host's own cell in our DFT code (14 atoms): 487 s on 8 vCPUs (Intel Xeon).", "DD-RSH-CAM band edges of the host in our DFT code (14 atoms): 159 s on 8 vCPUs (AMD EPYC).", "HSE06 single point of a reference in our DFT code (2 atoms): 5 s on 8 vCPUs (AMD EPYC).", "DD-RSH-CAM single point of a reference in our DFT code (2 atoms): 21 s on 8 vCPUs (Intel Xeon).", "r²SCAN single point, with a search for lower states, in our DFT code, 4 runs (70 to 71 atoms): 75 to 156 s each on 8 vCPUs (Intel Xeon).", "r²SCAN single point of a reference in our DFT code (2 atoms): 4 s on 8 vCPUs (AMD EPYC)."]}